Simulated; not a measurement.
{"formula": "Co2MnSe4", "space_group": "C2/m", "property": "magnetic ground state among collinear orders", "method": {"name": "r²SCAN", "program": "dft", "known_error": "On metals of V to Ni other than oxides and halides in our tests, it told rightly whether a magnet has a net moment or is an antiferromagnet in 82 of 96, made strong magnets' net moments 14% too large on average, and gave moments to 13 of 22 that have no magnetic order. Its competing phases and elements may have used any of our builds. Put on one zero, their energies agreed within 0.13 meV per atom in nine of ten, but about one magnetic run in fifty ended in another state."}, "notes": ["The moments are spins alone, and a site's is that within a sphere whose radius is about 0.4 of its atom's shortest bond.", "A label such as Se1 counts that element's sites, in the structure's order.", "The polarisation is averaged over about 0.1 eV.", "Without a U, r²SCAN can turn an insulating sulfide or selenide with moments into a metal, as r²SCAN did GaV₄S₈ in our tests, though most such metals had no gap in HSE06 either.", "r²SCAN can give a metal moments that are too large, or that the real one lacks, and can choose the wrong order."], "caution": "Some of these results are doubtful; see the notes after them.", "values": {"magnetic_order": "ferromagnetic", "kind_of_order_is_decided_in_this_method": true, "net_moment_μB_per_formula_unit": 5.0, "magnetisation_T": 0.46, "site_moments_μB": {"Co": 0.54, "Mn": 4.1, "Se1": -0.09, "Se2": -0.05}, "spin_polarisation_at_fermi_level_percent": 100, "whole_band_gap_of_the_insulating_spin_eV": 0.65, "list_of_orders": [{"order": "parallel spins", "energy_meV_per_magnetic_atom": 0}, {"order": "spins opposed in all of the Mn–Mn pairs at 3.61 Å, all at 6.25 Å and half at 6.66 Å (no moment on Co)", "energy_meV_per_magnetic_atom": 11.0}, {"order": "spins opposed in all of the Mn–Mn pairs at 3.61 Å, none at 6.25 Å and half at 6.66 Å (no moment on Co)", "energy_meV_per_magnetic_atom": 12.5}]}, "structure": {"cell": {"a": 12.826, "b": 3.611, "c": 6.245, "beta": 118.58}, "sites": [["Co", "4i", 0.2524, 0, 0.2423], ["Mn", "2a", 0, 0, 0], ["Se", "4i", 0.1407, 0, 0.8073], ["Se", "4i", 0.3599, 0, 0.6886]], "relaxed_in": "r²SCAN", "starting_structure": "a calculated one from the Alexandria database"}, "ground_state": {"method": "r²SCAN", "program": "dft", "energy_above_hull_meV_per_atom": 46}, "notes_on_the_results": {"notes": ["By their coarse meshes of k-points, the list's energies can be several meV off.", "This is the lowest state found from 18 collinear starts. The list's distances and energies, per Co or Mn atom, are from rougher runs with fewer k-points, on the structure relaxed from parallel spins. With the two compared states relaxed and with the full k-points, the best other state lies 5.4 meV per Co or Mn atom higher. The list leaves out further states, from +16.1 up.", "The best other state, which lay at +11.0 meV per Co or Mn atom in the rougher runs, has relaxed into a structure that differs from the ground state's by a strain of up to 2.3% and shifts of up to 0.02 Å. A start with parallel spins that is relaxed from there reaches no clearly lower form.", "It is a half-metal, with its gap in the minority spin."]}}